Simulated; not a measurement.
{"formula": "MnSi", "space_group": "P2_13", "property": "dilute substitutional solute", "of": {"solute": "Sr"}, "method": {"name": "r²SCAN supercell, relaxed in a fixed cell and corrected for its strain", "program": "dft", "known_error": "In pure non-magnetic metals, plain r²SCAN missed 22 measured heats of solution by 0.13 eV on average and up to 0.5, 32 changes of volume by 0.6 Å³ and up to 3.8, with transition metals' the worst, and 18 bindings with a vacancy by 0.07 eV and up to 0.2, and all three heats at saturation were 0.3 to 0.7 eV too high; no compound was checked; no magnet was checked in this functional."}, "notes": ["One atom of Sr took the place of one of Mn or Si in a ferromagnetic supercell of 72 atoms that repeats every 10.2 Å, and the atoms were relaxed in the fixed cell. Each of two unlike sites was calculated.", "The remaining notes are on the crystal's structure and ground state.", "r²SCAN can give a metal moments that are too large, or that the real one lacks, and can choose the wrong order."], "structure": {"cell": {"a": 4.557}, "sites": [["Mn", "4a", 0.1109, 0.1109, 0.1109], ["Si", "4a", 0.4047, 0.4047, 0.4047]], "relaxed_in": "r²SCAN", "starting_structure": "a measured one from the Crystallography Open Database"}, "values": {"replaces": "Mn", "heat_of_solution_from_its_element_eV": 5.22, "chemical_potential_of_the_replaced_atom_for_that_heat_from_its_element_eV": -0.6, "heat_of_solution_at_saturation_eV": 6.28, "change_of_volume_Å3_per_solute_atom": 20.3}, "ground_state": {"method": "r²SCAN", "program": "dft", "energy_above_hull_meV_per_atom": 0, "magnetic_order": "ferromagnetic"}, "notes_on_the_results": {"notes": ["Its heat of solution on Mn is 5.22 eV, counted from fcc Sr (space group Fm-3m, ferromagnetic in r²SCAN, unlike the real metal; the moments lower that metal by about 8 meV per Sr atom). That is for the growth of the host that favours the solute most, with a chemical potential, counted from the element at 0 K, of −0.60 eV for Mn, in equilibrium with solid Mn₄Si₇ from our own calculations. The heat would be 5.34 eV on Si, in the growth that favours each. So those differences needn't be site preferences. The Sr prefers the site of Mn to that of Si by 0.21 eV where the host is grown poorest in Mn, and the site of Mn to that of Si by 0.05 eV where it is poorest in Si. At saturation the heat on Mn is 6.28 eV, with chemical potentials, counted from the elements at 0 K, of −0.98 eV for Sr and −0.52 eV for Mn, in equilibrium with solid Mn₅Si₃ from the Materials Project and solid SrSi₂ from the Materials Project. The higher the heat at saturation, the less dissolves.", "With the Sr on Mn, relaxing moves the nearest atoms: 7 Si by between 0.07 Å inwards and 0.66 Å outwards. The Sr ends 0.58 Å off the site, and as nearest neighbours has 6 Mn at 2.73 to 3.16 Å and 7 Si at 2.76 to 2.83 Å. By the cell's stress and the host's bulk modulus, each atom of Sr would swell the crystal by 20.3 Å³, or 171% of a mean atom's volume. For the fixed cell's strain, 0.19 eV has been taken off its energy there. For a large misfit, larger cells changed the heats by up to 0.2 eV in our three tests, and may change them by more. One Mn lies 6.3 Å away, about as far as the supercell reaches, yet its bond to one Si, which is 5.3 Å from the defect, goes from 2.53 to 2.41 Å. So the distortion may be that of the defect and its copies together, and a lone one's may differ. The Sr has next to no moment. It changes the crystal's net moment by −4.86 μB.", "On Si the Sr would change the volume by +21.5 Å³, and has 7 Mn at 2.59 to 2.69 Å and 6 Si at 2.88 to 2.92 Å.", "No site between the atoms was calculated. Each cell was relaxed again after the Sr had been pushed 0.3 Å off its place, so that no symmetry could hold it. That gained no more than 0.02 eV. A lower form may still have been missed. Zero-point motion and the entropy of vibrations are left out."]}, "run_times": {"this_property": ["Choice of a supercell: 3 s on 16 vCPUs (AMD EPYC).", "r²SCAN single point, 3 runs (8 atoms, 1,458 k-points, spin-polarised): 27 to 28 s each on 4 vCPUs (AMD EPYC), summing to 83 s.", "r²SCAN single point (72 atoms, 162 k-points, spin-polarised): 7.7 min on 32 vCPUs (AMD EPYC).", "r²SCAN single point (72 atoms, 162 k-points, spin-polarised): 14 min on 16 vCPUs (AMD EPYC).", "r²SCAN relaxation in a fixed cell, 6 runs (72 atoms, 3×3×3 k-mesh, spin-polarised): from 4.0 min (5 steps) to 6.3 min (8 steps) on 16 vCPUs (AMD EPYC), summing to 28 min.", "Together these used 16 vCPU-hours.", "Its runs, timed or not, include those on the perfect crystal, but not any shared ones behind its elements' energies and its competing phases."]}}